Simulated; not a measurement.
{"formula": "AgCuGa2O4", "space_group": "P-6m2", "property": "point defect", "of": {"defect": "Sr on Ag's site"}, "method": {"name": "DD-RSH-CAM supercell at one k-point, with the atoms held where r²SCAN left them after a search in PBEsol, and corrected for its size", "program": "VASP 6.6.1, with our DFT code for the band gap and the permittivities, and pydefect 0.10.1 for the correction", "known_error": "Seventeen donors' levels were 0.19 eV from measured ones on average, but the six deeper than 0.1 eV were 0.4 off and the worst 1.7."}, "notes": ["Charges from +1 to −1 were calculated, in a supercell of 96 atoms whose images lie 10.3 Å apart. There, at one mean-value k-point, away from Γ, VASP relaxed ten defect structures with PBEsol, and then, with r²SCAN, the best at each charge that the defect held. A relaxation stops, often at its first step in the second functional, once it is predicted to gain under 4 meV more in the first or 8 meV in the second, and that gain is counted. One that runs out of steps may have up to 50 meV left. The size correction (after Kumagai and Oba) uses a static permittivity of 7.6 to 11.6 by axis.", "The remaining notes are on the crystal's structure and ground state.", "r²SCAN binds monovalent Cu in oxides too weakly against divalent Cu and the metal, by about 0.1 eV for each Cu atom in our test against measurement. So it makes Cu₂O unstable against CuO and Cu, though the real one is stable.", "r²SCAN puts Cu's and Ag's filled d levels too high, so such a compound's gap is typically 0.8 to 1.5 eV too narrow, and can close."], "caution": "Some of these results are doubtful; see the notes after them.", "structure": {"cell": {"a": 2.976, "c": 11.924}, "sites": [["Ag", "1a", 0, 0, 0], ["Cu", "1d", "1/3", "2/3", 0.5], ["Ga", "2i", "2/3", "1/3", 0.2605], ["O", "2g", 0, 0, 0.1763], ["O", "2h", "1/3", "2/3", 0.3449]], "relaxed_in": "r²SCAN", "starting_structure": "a calculated one from the Open Quantum Materials Database"}, "values": {"stable_charges": null, "transition_levels": null}, "ground_state": {"method": "r²SCAN", "program": "our DFT code", "energy_above_hull_meV_per_atom": 31, "magnetic_order": "none"}, "notes_on_the_results": {"notes": ["VASP then ran DD-RSH-CAM on two of the defect's structures and on the perfect cell, with the atoms held. Those are the states that were stable in r²SCAN or might become so, and the hybrid hasn't tested any other charge. The valence-band top is the perfect cell's highest level, moved by r²SCAN's step from its k-point to the true top, and the gap of 2.3 eV is DD-RSH-CAM's by our DFT code. DD-RSH-CAM's share of exact exchange falls from 100% at short range to 18% at long range, which is the inverse of the crystal's electronic permittivity, and is half way between at 0.3 Å. In our tests DD-RSH-CAM gives Cu₂O its measured gap, but makes those of CuCl, CuBr and CuI 0.5 to 0.8 eV too wide.", "Its levels in DD-RSH-CAM aren't settled, since at a charge of 0 a carrier has a wide orbital, which in so small a cell gains up to 0.3 eV too much by exchange with itself.", "Counting from the valence-band top, the study from r²SCAN's energies, in HSE06's gap of 1.6 eV, has (+1/0) shallow, about 0.063 eV from the conduction-band bottom by a hydrogen-like model.", "These further numbers aren't settled. By DD-RSH-CAM's own states, at +1 and 0, (+1/0) lies 0.08 eV below the conduction-band bottom. The energy of so spread an electron depends on the cell. At its one k-point, the perfect crystal's lowest empty level lies 0.51 eV above the conduction-band bottom, and the electron gains up to 0.31 eV by exchange with itself."]}, "run_times": {"this_property": ["Our DFT code, r²SCAN DFPT permittivity and Born charges with their ground state (8 atoms, 363 k-points, further k-points of its own for the field's response): 15 s on 16 vCPUs (AMD EPYC).", "Our DFT code, RPA@r²SCAN dielectric matrix at one q-point with its ground state (8 atoms, 9 k-points, 821 empty bands, 150 eV screening cutoff): 13 s on 4 vCPUs (AMD EPYC).", "Our DFT code, DD-RSH-CAM single point (8 atoms, 243 k-points): 43 s on 16 vCPUs (Intel Xeon).", "Our DFT code, DD-RSH-CAM's screened stand-in single point with band energies (8 atoms, 243 k-points, bands at 4 k-points): 67 s on 16 vCPUs (AMD EPYC).", "Our DFT code, r²SCAN single point (8 atoms, 128 k-points): 8 s on 4 vCPUs (AMD EPYC).", "Our DFT code, HSE06 single point with band energies (8 atoms, 243 k-points, bands at 4 k-points): 70 s on 16 vCPUs (AMD EPYC).", "Our DFT code, r²SCAN single point with band energies (8 atoms, 300 k-points, bands at 4 k-points): 6 s on 4 vCPUs (AMD EPYC).", "Our DFT code, r²SCAN DFPT Γ-point phonons, permittivity and Born charges with their ground state (8 atoms, 363 k-points, further k-points of its own for the field's response): 34 s on 16 vCPUs (AMD EPYC).", "pydefect, finite-size charge corrections, 10 runs: 2 to 3 s each on 4 vCPUs (AMD EPYC), summing to 27 s.", "Its runs, timed or not, include those on the perfect crystal, and the semilocal search for the defect's structures."]}}